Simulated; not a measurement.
{"formula": "BaCa3Si10O6N12", "space_group": "P1", "property": "band gap", "method": {"name": "HSE06, without phonons or spin–orbit coupling, but for the values that name the coupling", "program": "dft"}, "notes": ["Coordinates of k are in the reciprocal axes of the conventional cell."], "values": {"band_gap_eV": 4.64, "gap_type": "indirect", "valence_top_at": "zone-boundary point k = (0, 0.5, 0)", "conduction_bottom_at": "Γ", "least_direct_gap_eV": 5.13, "least_direct_gap_at": "Γ", "band_gap_with_spin_orbit_eV": 4.64}, "structure": {"cell": {"a": 4.841, "b": 7.093, "c": 12.474, "alpha": 73.11, "beta": 84.8, "gamma": 70.55}, "sites": [["Ba", "1a", 0.0068, 0.0006, 0.0006], ["Ca", "1a", 0.242, 0.5839, 0.5282], ["Ca", "1a", 0.5961, 0.9045, 0.5269], ["Ca", "1a", 0.9112, 0.2688, 0.4844], ["Si", "1a", 0.092, 0.6381, 0.2512], ["Si", "1a", 0.0998, 0.9005, 0.7291], ["Si", "1a", 0.2813, 0.316, 0.1203], ["Si", "1a", 0.2917, 0.4474, 0.8629], ["Si", "1a", 0.4733, 0.8647, 0.2696], ["Si", "1a", 0.4804, 0.151, 0.7097], ["Si", "1a", 0.6568, 0.5675, 0.1193], ["Si", "1a", 0.6676, 0.6975, 0.8622], ["Si", "1a", 0.8533, 0.1107, 0.2515], ["Si", "1a", 0.8602, 0.3809, 0.7306], ["O", "1a", 0.091, 0.8928, 0.5996], ["O", "1a", 0.0913, 0.5083, 0.3804], ["O", "1a", 0.4345, 0.7938, 0.4035], ["O", "1a", 0.4343, 0.2217, 0.5737], ["O", "1a", 0.775, 0.1112, 0.3797], ["O", "1a", 0.7777, 0.5247, 0.6017], ["N", "1a", 0.0171, 0.532, 0.1528], ["N", "1a", 0.0267, 0.6979, 0.8271], ["N", "1a", 0.2104, 0.1022, 0.2149], ["N", "1a", 0.2241, 0.3403, 0.7592], ["N", "1a", 0.2614, 0.2997, 0.9897], ["N", "1a", 0.419, 0.6869, 0.2119], ["N", "1a", 0.4397, 0.9093, 0.7579], ["N", "1a", 0.5575, 0.7187, 0.9885], ["N", "1a", 0.6349, 0.481, 0.8286], ["N", "1a", 0.6251, 0.3173, 0.1519], ["N", "1a", 0.8176, 0.8844, 0.2308], ["N", "1a", 0.8315, 0.1348, 0.7405]], "relaxed_in": "r²SCAN", "starting_structure": "a calculated one from the Materials Project"}, "ground_state": {"method": "r²SCAN", "program": "dft", "energy_above_hull_meV_per_atom": 4, "band_gap_eV": 3.63, "magnetic_order": "none"}, "notes_on_the_results": {"notes": ["Spin–orbit coupling doesn't change the gap in r²SCAN on this structure, and so is taken not to change HSE06's."], "on_the_method": {"known_error": "In our tests on crystals other than halides to which it gave 4 to 6 eV, HSE06 missed 14 measured band gaps by 0.4 eV on average, nearly always too narrow, and 28 edges of absorption by as much, either way."}}, "run_times": {"this_property": ["HSE06 single point with band energies (32 atoms, 18 k-points, bands at 6 k-points): 47 s on 16 vCPUs (AMD EPYC).", "r²SCAN+SOC single point with band energies (32 atoms, 24 k-points, with a search for the band edges over many further k-points): 2.5 min on 16 vCPUs (AMD EPYC).", "Together these used 53 vCPU-minutes.", "Of these, the runs added for a study of the band edges with spin–orbit coupling (methods run: r²SCAN+SOC) used 41 vCPU-minutes.", "A calculation may also rest on runs that weren't added for it."]}}